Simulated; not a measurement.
{"formula": "AgGaS2", "space_group": "I-42d", "property": "sound speeds, the Debye temperature, and rough estimates of the thermal conductivity", "method": {"name": "Christoffel's equation for sound, starting from the crystal as relaxed in revPBE", "program": "dft", "run_in": "revPBE", "by_quantity": ["Debye temperature, longitudinal speed of sound, transverse speed of sound: revPBE, from the elastic constants"], "in_general": "The elastic constants, from strained cells in the ground state's own method, give the speeds and the Debye temperature. Cahill's model gives the conductivity of a glass, and Slack's formula a rough one for the crystal, with no scattering calculated and the anharmonicity guessed from Poisson's ratio. In our test on 51 measured crystals, with r²SCAN's elastic constants, Slack's was typically off by a factor of 2.6, either way. The ground state's own program gives the stresses. Our own scripts fit the elastic constants to them, and apply the published formulas."}, "structure": {"cell": {"a": 5.844, "c": 10.689}, "sites": [["Ag", "4a", 0, 0, 0], ["Ga", "4b", 0, 0, 0.5], ["S", "8d", 0.2888, 0.25, 0.125]], "relaxed_in": "revPBE", "starting_structure": "a measured one from the Crystallography Open Database"}, "values": {"longitudinal_sound_speed_of_a_polycrystal_in_km/s": 4.3, "shear_sound_speed_of_a_polycrystal_in_km/s": 2.18, "Debye_mean_of_the_sound_speeds_in_km/s": 2.42, "highest_sound_speed_in_any_direction_in_km/s": 4.56, "lowest_sound_speed_in_any_direction_in_km/s": 1.7, "acoustic_impedance_of_a_polycrystal_in_MRayl": 18.9, "Debye_temperature_from_the_elastic_constants_in_K": 254, "least_lattice_thermal_conductivity_at_300_K_by_Cahill's_model_in_W/(m_K)": 0.57, "lattice_thermal_conductivity_at_300_K_by_Slack's_formula_in_W/(m_K)": 1.8}, "notes_on_the_results": {"notes": ["Sound, from the elastic constants by the DFT code's revPBE: in a polycrystal 4.30 km/s lengthwise and 2.18 in shear, from a bulk modulus of 53.7 GPa, a shear modulus of 20.8 GPa and a density of 4.40 g/cm³. Its acoustic impedance is 18.9 MRayl.", "The three waves' speeds in km/s are 4.10, 2.63 and 2.47 along a; 3.92, 2.47 and 2.47 along c. Over all directions they range from 1.70 to 4.56.", "Debye temperature: 254 K, from a mean speed of 2.42 km/s, which is over the single crystal's directions and weights the slowest waves most.", "Cahill's model gives 0.57 W/(m K) at 300 K for the conductivity that its lattice would have as a glass, which is roughly the least that it could have.", "Slack's formula gives 1.8 W/(m K) at 300 K, for 8 atoms in the primitive cell and a Grüneisen parameter of 1.96, which is only guessed from Poisson's ratio, 0.33. No scattering of phonons was calculated."]}, "run_times": {"this_calculation": ["revPBE relaxation in a fixed cell for the elastic constants, 2 runs (8 atoms, 288 k-points, 6 steps): 30 to 32 s each on 16 vCPUs (Intel Xeon).", "revPBE relaxation in a fixed cell for the elastic constants, 3 runs (8 atoms, 288 k-points): from 23 s (1 step) to 2.2 min (5 steps) on 4 vCPUs (Intel Xeon), summing to 4.4 min.", "revPBE single point for the elastic constants (8 atoms, 288 k-points): 17 s on 4 vCPUs (Intel Xeon).", "Together these used 35 vCPU-minutes."]}}